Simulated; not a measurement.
{"formula": "TiSnO4", "space_group": "Cm", "property": "Pockels effect", "method": {"name": "r²SCAN perturbation theory for χ⁽²⁾, the Raman tensors, the Born charges and the vibrations at Γ, in a clamped cell at 0 K and at low optical frequency", "program": "The DFT code, with our own scripts for combining those by Veithen, Gonze and Ghosez's formula", "known_error": "In our tests on ten bulk crystals with gaps over 1.5 eV in r²SCAN, a main entry was typically 16% from the measured one and 0.6 to 1.3 times it, but three or four times off against films of AlN and GaN, and other entries were rougher."}, "notes": ["r is in Voigt's notation, with x along a, y along b and z normal to both. Symmetry gives the entries that aren't listed, and all change sign in the inverted crystal.", "Each largest value is over all polarisations of the light and directions of the field. The field's sense, which isn't given, is the one that makes r positive, and its parts' signs follow that.", "A field E changes the refractive index n by −n³rE/2.", "The electrons' and the ions' parts are given for the six largest entries only.", "Where a cation has a lone pair, as Pb, Bi and Sn can, r²SCAN can greatly overstate the polar distortion, as it did in PbTiO₃ and Sn₂P₂S₆.", "The values leave out spin–orbit coupling.", "The remaining notes are on the crystal's structure and ground state.", "The gap in r²SCAN is typically 20 to 30% too narrow, by our tests."], "values": {"largest_r_pm_per_V": 8.78, "largest_n3r_pm_per_V": 108, "largest_n3r_over_the_permittivity_along_the_field_pm_per_V": 4.58, "of_the_largest_r": {"light_polarised": "at θ = 5° from z and φ = 0° from x", "field": "at θ = 8° from z and φ = 0° from x", "electrons_part_pm_per_V": 0.79, "ions_part_pm_per_V": 7.99, "clamped_permittivity_along_the_field": 24.9, "vibrations_that_give_most": [{"frequency_cm-1": 153, "part_pm_per_V": 2.08, "kinetic_energy": "54% on Sn, 35% on Ti and 10% on O"}, {"frequency_cm-1": 345, "part_pm_per_V": 1.61, "kinetic_energy": "41% on O, 35% on Sn and 24% on Ti"}, {"frequency_cm-1": 357, "part_pm_per_V": 1.53, "kinetic_energy": "54% on Ti and 43% on O"}]}, "of_the_largest_n3r": {"light_polarised": "at θ = 16° from z and φ = 0° from x", "field": "at θ = 13° from z and φ = 0° from x", "refractive_index": 2.324, "r_pm_per_V": 8.57, "electrons_part_pm_per_V": 0.86, "ions_part_pm_per_V": 7.71, "vibrations_that_give_most": [{"frequency_cm-1": 153, "part_pm_per_V": 1.96, "kinetic_energy": "54% on Sn, 35% on Ti and 10% on O"}, {"frequency_cm-1": 357, "part_pm_per_V": 1.58, "kinetic_energy": "54% on Ti and 43% on O"}]}, "of_the_largest_n3r_over_the_permittivity": {"light_polarised": "at θ = 8° from z and φ = 0° from x", "field": "at θ = 13° from z and φ = 180° from x", "refractive_index": 2.296, "r_pm_per_V": 8.1, "electrons_part_pm_per_V": 0.68, "ions_part_pm_per_V": 7.42, "clamped_permittivity_along_the_field": 21.4, "vibrations_that_give_most": [{"frequency_cm-1": 153, "part_pm_per_V": 1.77, "kinetic_energy": "54% on Sn, 35% on Ti and 10% on O"}, {"frequency_cm-1": 345, "part_pm_per_V": 1.23, "kinetic_energy": "41% on O, 35% on Sn and 24% on Ti"}]}, "r_pm_per_V": {"r33": 8.72, "r42": 5.01, "r11": -3.33, "r62": -3.21, "r13": 3.02, "r51": 2.9, "r23": 2.69, "r31": 0.73, "r21": -0.39, "r53": 0.12}, "electrons_parts_pm_per_V": {"r33": 0.71, "r42": 0.39, "r11": -0.38, "r62": -0.16, "r13": 0.13, "r51": 0.19}, "ions_parts_pm_per_V": {"r33": 8.0, "r42": 4.62, "r11": -2.96, "r62": -3.05, "r13": 2.89, "r51": 2.72}, "refractive_indices_for_light_polarised": {"at θ = 46° from z and φ = 180° from x": 2.163, "along b": 2.251, "at θ = 44° from z and φ = 0° from x": 2.376}}, "structure": {"cell": {"a": 9.078, "b": 6.603, "c": 7.346, "beta": 112.33}, "sites": [["Ti", "2a", 0, 0, 0], ["Ti", "2a", 0.02, 0, 0.5073], ["Ti", "2a", 0.3414, 0, 0.8175], ["Sn", "2a", 0.343, 0, 0.317], ["Sn", "2a", 0.6761, 0, 0.1499], ["Sn", "2a", 0.6811, 0, 0.6532], ["O", "2a", 0.1153, 0, 0.7772], ["O", "2a", 0.2446, 0, 0.5303], ["O", "2a", 0.4383, 0, 0.1052], ["O", "2a", 0.5667, 0, 0.8463], ["O", "2a", 0.7909, 0, 0.4534], ["O", "2a", 0.9136, 0, 0.1893], ["O", "4b", 0.0144, 0.297, 0.4802], ["O", "4b", 0.1692, 0.1922, 0.1442], ["O", "4b", 0.351, 0.3019, 0.829]], "relaxed_in": "r²SCAN", "starting_structure": "a calculated one from the Materials Project"}, "ground_state": {"method": "r²SCAN", "program": "dft", "energy_above_hull_meV_per_atom": 34, "magnetic_order": "none"}, "notes_on_the_results": {"notes": ["The electrons' response keeps r²SCAN's own gap, which is about 2.4 eV on its k-mesh, though a mesh can miss the band edges. The cell is clamped, as above its acoustic resonances, so the part that a piezoelectric strain adds is left out.", "The remaining notes are on the crystal's structure and ground state.", "Another structure of this formula, one from the Materials Project in space group Cmmm, lies 9 meV per atom below the crystal."]}, "run_times": {"this_property": ["r²SCAN DFPT Raman tensors and χ⁽²⁾ with their ground state (18 atoms, 48 k-points, further k-points of its own for the field's response): 2.0 min on 16 vCPUs (AMD EPYC).", "r²SCAN DFPT Γ-point phonons, permittivity and Born charges with their ground state (18 atoms, 75 k-points, further k-points of its own for the field's response): 65 s on 16 vCPUs (AMD EPYC).", "Together these used 49 vCPU-minutes."]}}